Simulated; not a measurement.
{"formula": "PrOCl", "space_group": "P4/nmm", "property": "Seebeck coefficient against doping and temperature", "of": {"carriers": "holes"}, "method": {"name": "Boltzmann equation at a constant relaxation time, on r²SCAN's bands with spin–orbit coupling", "program": "VASP 6.6.1 and BoltzTraP2 26.3.1", "known_error": "In our only tests with gaps over 1 eV in r²SCAN, on three oxides and TiCoSb, whose gaps reach 2.2 eV, it fell short of all 14 measured coefficients, typically by a third."}, "notes": ["The bands are VASP's, with its own PAW files, since our DFT code can't give spin–orbit coupling with the PAW files that we made to hold 4f in the core. So their gap without the coupling can differ from the ground state's.", "BoltzTraP2 interpolated the bands from 212 k-points that symmetry leaves distinct, and misses further points near the edges by about 1 meV.", "Each mass is that of one parabolic band with as many holes and the same conductivity or Seebeck coefficient.", "The values without an axis are for grains of all orientations side by side.", "While one sign of carrier conducts, the coefficient depends on how the relaxation time changes with energy, and not on its length. The second set of values has scattering in proportion to the density of states, which in doped crystals missed measurements by more, nearly always falling short, and sometimes had the wrong sign.", "Doping only moves the Fermi level in the static crystal's bands, which is crude at 10²¹ per cm³. Phonon drag and polarons are left out, and whether the crystal can be so doped or so heated isn't calculated.", "The remaining notes are on the crystal's structure and ground state.", "Pr is calculated as trivalent, with its 4f electrons held in the core, so their moment and levels are left out. Its PAW file is pslibrary's, regenerated with an added f projector that was set by agreement with VASP.", "Pr's filled 4f level can really lie above the anions' bands, and narrow the gap greatly.", "The gap in r²SCAN is usually too narrow, unless a real 4f level lies inside it."], "caution": "Some of these results are doubtful; see the notes after them.", "structure": {"origin_choice": 2, "cell": {"a": 4.092, "c": 6.847}, "sites": [["Pr", "2c", 0.25, 0.25, 0.175], ["O", "2a", 0.75, 0.25, 0], ["Cl", "2c", 0.25, 0.25, 0.6284]], "relaxed_in": "r²SCAN", "starting_structure": "a measured one from the Crystallography Open Database"}, "values": {"net_doping_per_cm3": [1e+18, 1e+19, 1e+20, 1e+21], "seebeck_coefficient_microvolt_per_K": {"300 K": [786, 588, 392, 201], "600 K": [847, 649, 450, 252], "900 K": [876, 677, 479, 280]}, "seebeck_coefficient_with_scattering_by_density_of_states_microvolt_per_K": {"300 K": [650, 453, 266, 146], "600 K": [809, 610, 414, 231], "900 K": [856, 658, 460, 265]}, "seebeck_coefficient_by_axis_microvolt_per_K": {"a": {"300 K": [790, 592, 395, 205], "600 K": [850, 652, 453, 255], "900 K": [875, 676, 478, 279]}, "c": {"300 K": [762, 564, 366, 173], "600 K": [822, 624, 426, 229], "900 K": [884, 685, 487, 293]}}, "conductivity_over_relaxation_time_1e18_per_ohm_m_s": {"300 K": [0.0096, 0.096, 0.95, 8.9], "600 K": [0.0079, 0.079, 0.79, 7.7], "900 K": [0.0071, 0.071, 0.71, 6.9]}, "conductivity_over_relaxation_time_by_axis_1e18_per_ohm_m_s": {"a": {"300 K": [0.013, 0.13, 1.2, 12], "600 K": [0.011, 0.11, 1.1, 10], "900 K": [0.0096, 0.096, 0.96, 9.4]}, "c": {"300 K": [0.0037, 0.037, 0.36, 3.2], "600 K": [0.0024, 0.024, 0.24, 2.2], "900 K": [0.0021, 0.021, 0.2, 2.0]}}, "fermi_level_below_the_valence_band_top_eV": {"300 K": [-0.15, -0.09, -0.03, 0.03], "600 K": [-0.38, -0.26, -0.14, -0.02], "900 K": [-0.62, -0.44, -0.26, -0.08]}, "conductivity_mass_in_electron_masses": {"300 K": [2.9, 2.9, 3.0, 3.2], "600 K": [3.6, 3.6, 3.6, 3.7], "900 K": [4.0, 4.0, 4.0, 4.1]}, "seebeck_mass_in_electron_masses": {"300 K": [9.7, 9.7, 9.7, 9.7], "600 K": [7.7, 7.7, 7.7, 7.5], "900 K": [6.4, 6.4, 6.4, 6.2]}, "highest_power_factor_over_relaxation_time_1e10_W_per_m_K2_s": {"300 K": 36, "600 K": 49, "900 K": 54}, "doping_at_that_power_factor_per_cm3": {"300 K": 1e+21, "600 K": 1e+21, "900 K": 1e+21}, "seebeck_coefficient_at_that_power_factor_microvolt_per_K": {"300 K": 201, "600 K": 252, "900 K": 280}, "gap_of_these_bands_eV": 5.05}, "ground_state": {"method": "r²SCAN", "program": "our DFT code", "energy_above_hull_meV_per_atom": 0, "magnetic_order_without_4f_moments": "none"}, "notes_on_the_results": {"notes": ["The bands have a gap of 5.05 eV, against a gap of 5.09 eV without spin–orbit coupling. The 4f electrons of Pr are held in the core. That leaves out their moments, which would scatter the carriers, and their levels, which may lie in the gap and trap them.", "Within 0.3 eV of their top, the valence bands have maxima at Γ (one valley), at a point near k = (0.22, 0, 0.5) (4 valleys, 0.03 eV lower), at Γ (one valley, 0.10 eV lower) and at a point near k = (0.29, 0, 0.5) (4 valleys, 0.25 eV lower). Here k is in the reciprocal axes of the conventional cell. Valleys with a barrier of under 15 meV between them count as one.", "The highest power factor is sought among the dopings of 10¹⁷ to 10²¹ per cm³ that give the coefficient the carriers' own sign, and leave the Fermi level within 0.5 eV of the gap. At 300, 600 and 900 K it is still rising at one of those limits."]}, "run_times": {"this_property": ["VASP, r²SCAN single point, 2 runs (6 atoms): 31 s (75 k-points, light settings) and 53 s (150 k-points) on 4 vCPUs.", "VASP, r²SCAN single point with band energies (6 atoms, 72 k-points, bands at 101 k-points): 2.8 min on 4 vCPUs (AMD EPYC).", "VASP, r²SCAN+SOC single point with band energies, 3 runs (6 atoms, 72 k-points): from 5.0 min (bands at 22 k-points) to 23 min (bands at 168 k-points) on 4 vCPUs (AMD EPYC), summing to 37 min.", "BoltzTraP2, band interpolation and Boltzmann transport (6 atoms, 20 bands, 212 irreducible k-points): 14 s on 4 vCPUs (AMD EPYC).", "BoltzTraP2, band interpolation and search for valleys (6 atoms, 20 bands, 212 irreducible k-points): 5 s on 4 vCPUs (AMD EPYC).", "Together these used 2.8 vCPU-hours."]}}